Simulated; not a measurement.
{"series": "Se in place of the X (X is the site's own atom), at the dangling bond that H158 leaves in a stack of Si₃N₄ on the polar faces of Al₀.₂₅Ga₀.₇₅N, and in stacks of the same bonding, by the channel's share of Al", "what_changes": "the channel's share of Al", "about": "These values are gathered from the members' own records, and the series may have further members that aren't given here. A pair of members is compared in the methods that have both. The methods disagree on it if two put it in opposite orders, each by more than any stated margin, and it's otherwise too close to tell if one is within that margin. Signs are counted likewise. A percentage is null where the mean size is within the margin. Agreement between methods doesn't show that they're right.", "quantities": [{"quantity": "the energy that passivation takes up, in eV, with atoms exchanged with their elements and the Fermi level at mid-gap in the material that each member names", "methods_and_checks": [{"for": ["0%: a dangling bond on N, backed by two Si and one Ga, with GaN"], "about": "Plane-wave PAW DFT, with waves that fade out about a cutoff of 510 eV and end at 561, the one k-point (¼, ¼, ¼) and 0.01 eV of Gaussian smearing. The meta-GGA r²SCAN and the screened hybrid HSE06 each relaxed all the atoms, at a fixed lattice. The learned potential PET-MAD proposed the forms. Each defect is in its lowest held charge, and a group such as OH is whole unless a note says otherwise. A layer's band edges are calculated apart, in the same functional on a k-mesh, and lined up by the potential at its inner atoms. They are the bulk material's, and lack a thin layer's confinement, though a monolayer's are those of the lone sheet. A crystal's have r²SCAN's shift from spin–orbit coupling, which nothing else has, and a glass's lie in the tails of its bands. Against 10 measured activation energies of H₂'s reaction with dangling bonds and of the H's loss, with zero-point terms, HSE06 was 0.35 eV off on average (16% of their size). That missed our marks, but beat predicting no change between like cases. The others' mean misses were: HISS 0.36 eV (17%), r²SCAN 0.39 eV (18%). At the Si and Ge of a channel, its barriers counted from H₂ in the gas were on average 0.33 eV too low (21%), and its energies to free an H atom 0.48 eV too high (18%). Some of the measured barriers count from H₂ dissolved in the oxide, which could move that first error by 0.1 eV (6%) either way. Those are all in Si, SiGe, SiC or SiO₂, and no other material's, passivant's or step's energy was checked. r²SCAN's anharmonic X–H stretches were on average 2.6% from 12 measured ones, some of them on free surfaces. That failed our check, as it did no better between like cases than predicting no change. Against 10 measured levels of dangling bonds at Si and SiC under SiO₂, HSE06 was 0.58 eV off on average (28% of the gap). That failed our check, as it did no better between like cases than predicting no change. On Si its +1/0 levels were on average 0.31 eV too low (28%), and its 0/−1 levels 0.13 eV too high (12%). On SiC those of a C adatom over a second-layer C, which may not be the measured centre, were 2.01 eV too high (62%). On the hollow site, which was tried afterwards, its +1/0 level was 0.43 eV too low (13%), and its 0/−1 level 0.92 eV too high (28%). Against 46 measured levels of main-group defects in bulk crystals, placed in the middle of such stacks' channels, HSE06 gave a value for 43, and was 0.13 eV off on average (7% of the gap). That missed our marks, but beat predicting no change between like cases. Against 24 measured levels of transition metals placed likewise, HSE06 was 0.18 eV off on average (13% of the gap). That passed our check. Against 9 measured levels in insulators, which are less surely assigned, HSE06 gave a value for 7, and was 0.54 eV off on average (8% of the insulator's calculated gap), mostly too low. That missed our marks, but beat predicting no change between like cases. Against 36 measured valence offsets at insulators, HSE06 was 0.73 eV off on average (36% of their size), mostly too low. That missed our marks, but beat predicting no change between like cases. HSE06's isotropic hyperfine couplings were a median of 22% from 9 measured ones. That missed our marks, but beat predicting no change between like cases. For Si₃N₄ on the polar faces of GaN, the HSE06 barrier for holes from amorphous Si₃N₄ into GaN, at its (0001) face, is 0.10 eV (23%) over the median of 4 laboratories' measurements, which span 1.6 eV. For Si₃N₄ on the polar faces of GaN, the HSE06 barrier for holes from GaN into amorphous Si₃N₄, at its (000-1) face, is 0.51 eV (11% of the latter layer's calculated gap) under the median of 2 laboratories' measurements. At the nitride's K centre (a dangling bond on Si with three N behind it), HSE06 had the neutral's spin on that Si, as measured, at 6 of 6 sites, and the measured negative U at 2 of 6 sites (with no value at 1). The mean of its two levels was 1.22 eV too low (27% of the gap). This is no independent check. "}, {"for": ["25%: a dangling bond on N, backed by two Si and one Ga, with Al₀.₂₅Ga₀.₇₅N"], "about": "Plane-wave PAW DFT, with waves that fade out about a cutoff of 510 eV and end at 561, the one k-point (¼, ¼, ¼) and 0.01 eV of Gaussian smearing. The meta-GGA r²SCAN and the screened hybrid HSE06 each relaxed all the atoms, at a fixed lattice. The learned potential PET-MAD proposed the forms. Each defect is in its lowest held charge, and a group such as OH is whole unless a note says otherwise. A layer's band edges are calculated apart, in the same functional on a k-mesh, and lined up by the potential at its inner atoms. They are the bulk material's, and lack a thin layer's confinement, though a monolayer's are those of the lone sheet. A crystal's have r²SCAN's shift from spin–orbit coupling, which nothing else has, and a glass's lie in the tails of its bands. Against 10 measured activation energies of H₂'s reaction with dangling bonds and of the H's loss, with zero-point terms, HSE06 was 0.35 eV off on average (16% of their size). That missed our marks, but beat predicting no change between like cases. The others' mean misses were: HISS 0.36 eV (17%), r²SCAN 0.39 eV (18%). At the Si and Ge of a channel, its barriers counted from H₂ in the gas were on average 0.33 eV too low (21%), and its energies to free an H atom 0.48 eV too high (18%). Some of the measured barriers count from H₂ dissolved in the oxide, which could move that first error by 0.1 eV (6%) either way. Those are all in Si, SiGe, SiC or SiO₂, and no other material's, passivant's or step's energy was checked. r²SCAN's anharmonic X–H stretches were on average 2.6% from 12 measured ones, some of them on free surfaces. That failed our check, as it did no better between like cases than predicting no change. Against 10 measured levels of dangling bonds at Si and SiC under SiO₂, HSE06 was 0.58 eV off on average (28% of the gap). That failed our check, as it did no better between like cases than predicting no change. On Si its +1/0 levels were on average 0.31 eV too low (28%), and its 0/−1 levels 0.13 eV too high (12%). On SiC those of a C adatom over a second-layer C, which may not be the measured centre, were 2.01 eV too high (62%). On the hollow site, which was tried afterwards, its +1/0 level was 0.43 eV too low (13%), and its 0/−1 level 0.92 eV too high (28%). Against 46 measured levels of main-group defects in bulk crystals, placed in the middle of such stacks' channels, HSE06 gave a value for 43, and was 0.13 eV off on average (7% of the gap). That missed our marks, but beat predicting no change between like cases. Against 24 measured levels of transition metals placed likewise, HSE06 was 0.18 eV off on average (13% of the gap). That passed our check. Against 9 measured levels in insulators, which are less surely assigned, HSE06 gave a value for 7, and was 0.54 eV off on average (8% of the insulator's calculated gap), mostly too low. That missed our marks, but beat predicting no change between like cases. Against 36 measured valence offsets at insulators, HSE06 was 0.73 eV off on average (36% of their size), mostly too low. That missed our marks, but beat predicting no change between like cases. HSE06's isotropic hyperfine couplings were a median of 22% from 9 measured ones. That missed our marks, but beat predicting no change between like cases. For Si₃N₄ on the polar faces of Al₀.₂₅Ga₀.₇₅N, the HSE06 barrier for holes from Al₀.₂₅Ga₀.₇₅N into amorphous Si₃N₄, at its (0001) face, is 0.83 eV (19% of the latter layer's calculated gap) under one laboratory's measurement. For Si₃N₄ on the polar faces of Al₀.₂₅Ga₀.₇₅N, the HSE06 barrier for electrons from Al₀.₂₅Ga₀.₇₅N into amorphous Si₃N₄, at its (0001) face, is 0.70 eV (94%) over one laboratory's measurement. At the nitride's K centre (a dangling bond on Si with three N behind it), HSE06 had the neutral's spin on that Si, as measured, at 6 of 6 sites, and the measured negative U at 2 of 6 sites (with no value at 1). The mean of its two levels was 1.22 eV too low (27% of the gap). This is no independent check. "}], "members": [{"member": "0%: a dangling bond on N, backed by two Si and one Ga, with GaN", "note": "At mid-gap HSE06 has the charge −1 when bare, and 0 with the passivant. ", "HSE06": -0.44, "HISS": -0.52, "r²SCAN": -0.11}, {"member": "25%: a dangling bond on N, backed by two Si and one Ga, with Al₀.₂₅Ga₀.₇₅N", "note": "At mid-gap HSE06 has the charge −1 when bare, and 0 with the passivant. ", "HSE06": -0.36, "HISS": -0.44, "r²SCAN": -0.01}], "agreement": {"margin": 0.05, "all methods": {"on_each_member's_sign": {"agree": 1, "disagree": 0, "too_close_to_tell": 1}, "on_each_pair's_order": {"agree": 1, "disagree": 0}}, "HISS against HSE06": {"on_each_member's_sign": {"agree": 2, "disagree": 0}, "on_each_pair's_order": {"agree": 1, "disagree": 0}, "mean_difference": -0.08, "mean_absolute_difference_as_percent_of_the_mean_size": 20.0, "mean_absolute_difference_in_changes_between_members_as_percent_of_their_mean_size": 0.0}, "r²SCAN against HSE06": {"on_each_member's_sign": {"agree": 1, "disagree": 0, "too_close_to_tell": 1}, "on_each_pair's_order": {"agree": 1, "disagree": 0}, "mean_difference": 0.34, "mean_absolute_difference_as_percent_of_the_mean_size": 85.0, "mean_absolute_difference_in_changes_between_members_as_percent_of_their_mean_size": 25.0}}}]}